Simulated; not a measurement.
{"formula": "YScCoRu", "space_group": "F-43m", "property": "magnetocrystalline anisotropy and orbital moments", "method": {"name": "r²SCAN with spin–orbit coupling, in the projected form, by second variation, summed by tetrahedra", "program": "dft", "known_error": "On 20 ferromagnetic metals in our tests, given their measured structures and orders, it had the measured easy direction for 16 and the anisotropy constant within a factor of two for 10, but another order can reverse its sign. r²SCAN has no unique form for spins that can tilt. On 60 random magnets with small cells, in the DFT code but with smearing, older PAW data and coarser k-meshes, the spin–orbit part in its multicollinear form, which we trust less, differed from the projected form's by a median of 21%, and had the other sign for 6. In the projected form, second variation came within 10% of self-consistent runs for 56 of the 58 of those that had both."}, "notes": ["In the calculated order, spins are opposed in half of the Co–Co pairs at 4.66 Å and in all at 6.59 Å. The real crystal's pattern can be another.", "The anisotropy is for 0 K, and includes the dipolar energy. We haven't tested the orbital moments against measurements.", "The remaining notes are on the crystal's structure and ground state.", "r²SCAN puts the magnetic metals Cr, Fe and Co too low in energy beside many of their compounds, so one that has been made can seem unstable, most of all where that element is among its competing phases.", "r²SCAN can give a metal moments that are too large, or that the real one lacks, and can choose the wrong order."], "structure": {"cell": {"a": 6.586}, "sites": [["Y", "4a", 0, 0, 0], ["Sc", "4b", 0.5, 0.5, 0.5], ["Co", "4c", 0.25, 0.25, 0.25], ["Ru", "4d", 0.75, 0.75, 0.75]], "relaxed_in": "r²SCAN", "starting_structure": "a calculated one from the Alexandria database"}, "values": {"anisotropy_constant_MJ_per_m3": -0.09, "anisotropy_energy_meV_per_magnetic_atom": -0.04, "easy_plane_at_right_angles_to": "[1 −1 1]", "direction_is_clear_of_the_k_point_error": true, "orbital_moments_μB": {"spins along [1 −1 1]": {"Y": -0.002, "Sc": -0.003, "Co": 0.052, "Ru": -0.002}, "spins along [110]": {"Y": -0.003, "Sc": -0.003, "Co": 0.052, "Ru": 0.002}}}, "ground_state": {"method": "r²SCAN", "program": "dft", "energy_above_hull_meV_per_atom": 91, "magnetic_order": "antiferromagnetic"}, "notes_on_the_results": {"notes": ["Spin–orbit coupling is added to the collinear state by second variation. In r²SCAN the spin moments within atomic spheres are Y ±0.05, Sc ±0.07, Co ±1.48 μB.", "The spins lie in the plane at right angles to [1 −1 1]. Along [1 −1 1] they cost 0.040 meV per magnetic atom more, so K = −0.090 MJ/m³, to within about 0.023 from the k-points and how they are summed. The order has less symmetry than the crystal, and this is for the domain whose spins are reversed by the shortest step along [101] and kept by that along [011].", "In meV per magnetic atom, the energy along [110] less that along [1 −1 1] is made of −0.0335 from spin–orbit coupling in second variation with smearing, −0.0049 from removing the smearing and −0.0016 from the dipolar fields between the atoms (without a sample's shape). Half the change in each element's spin–orbit energy is Y −0.0105, Sc −0.0031, Co +0.0082, Ru −0.0226. That splits what two elements cause together equally between them, and would add up to the first part if second order were exact.", "Orbital moments are means over a site's atoms, projected on orthogonalised (Löwdin) atomic orbitals, in second variation, and positive where parallel to the atom's spin.", "The dipolar part is summed over the spin density of the run without spin–orbit coupling. It leaves out each atom's field on itself, taking an atom to be all the points that lie nearest to it. With touching spheres as the atoms, it would be −0.0018 meV per magnetic atom, in place of −0.0016.", "In its projected form, r²SCAN sees the spin density only along the direction that is being tested, so a tilt of the spins away from that direction has no exchange field.", "The finest k-mesh has 2,048 points. The directions' energies are summed on it by tetrahedra, which have no smearing but converge more slowly with the k-mesh. The density, the spin and orbital moments and the elements' shares have a Gaussian smearing of 0.1 eV. The PAW data and the cutoff, of 561 eV, are the defaults of the DFT code."]}, "run_times": {"this_property": ["r²SCAN single point (8 atoms, 256 k-points, spin-polarised): 18 s on 4 vCPUs (Intel Xeon).", "NumPy and SciPy, dipolar sum over the spin density: 2 s on 4 vCPUs (Intel Xeon).", "r²SCAN single point with force-theorem magnetic anisotropy, continued from the converged state (8 atoms, 256 k-points, 2,048-point k-mesh for the non-self-consistent bands, spin-polarised): 3.0 min on 4 vCPUs (Intel Xeon).", "Together these used 14 vCPU-minutes."]}}